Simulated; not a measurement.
{"formula": "C15H10F3N5O2", "space_group": "P-1", "property": "orbital make-up of the electronic states", "method": {"name": "r²SCAN+rVV10, with Löwdin's projections of the states", "program": "our DFT code", "known_error": "In our tests on 61 crystals, our DFT code and VASP agreed within 0.05 eV on a centre and 1 point on a share nine times in ten, but another choice of orbitals often changes a share by 10 to 60% of itself, and typically moves a centre by 0.1 eV, or by 0.3 for an early metal's d and 0.7 for a metal's p."}, "notes": ["Our DFT code projects the states on free atoms' orbitals, made orthogonal by Löwdin's method, and our own script averages over energy, so counts and shares are approximate.", "A shell's centre is the mean energy of the middle 80% of its filled states, over all its element's atoms, and its marks are the means around their 10% and 90% points. Its count includes its share of the bonds, so a formally empty shell has one too.", "Energies are from the valence-band top, and states are counted down to −12 eV. A shell may have gaps between its marks, so its centre is a mean and needn't be a level. Weight in a distant band can pull a mark far out, and the centre too.", "The shares of the highest filled and the lowest empty state are means over any states that are degenerate with them. Those within 0.3 eV can differ, since a flatter band nearby can outweigh that state.", "The rest of the states lies in shells that aren't named, such as most elements' outer s, or in no orbital, as between the atoms."], "caution": "Some of these results are doubtful; see the notes after them.", "values": {"filled_shells": {"C 2p": {"electrons_per_atom": 2.6, "centre_eV": -5.35, "lower_mark_eV": -10.2, "upper_mark_eV": -1.2}, "H 1s": {"electrons_per_atom": 0.6, "centre_eV": -6.38, "lower_mark_eV": -10.2, "upper_mark_eV": -3.3}, "O 2p": {"electrons_per_atom": 4.4, "centre_eV": -4.04, "lower_mark_eV": -8.8, "upper_mark_eV": -1.8}, "N 2p": {"electrons_per_atom": 3.2, "centre_eV": -5.45, "lower_mark_eV": -9.9, "upper_mark_eV": -1.3}, "F 2p": {"electrons_per_atom": 5.1, "centre_eV": -6.32, "lower_mark_eV": -9.9, "upper_mark_eV": -4.5}}, "shares_within_0.3_eV_of_the_valence_band_top_percent": {"C 2p": 54, "N 2p": 39, "O 2p": 5, "the rest": 1}, "shares_within_0.3_eV_of_the_conduction_band_bottom_percent": {"O 2p": 37, "N 2p": 31, "C 2p": 30, "the rest": 3}, "shares_of_the_highest_filled_state_percent": {"C 2p": 56, "N 2p": 38, "O 2p": 5, "the rest": 1}, "shares_of_the_lowest_empty_state_percent": {"O 2p": 38, "N 2p": 31, "C 2p": 28, "the rest": 3}}, "structure": {"cell": {"a": 5.843, "b": 8.471, "c": 14.524, "alpha": 82.05, "beta": 79.39, "gamma": 83.01}, "sites": [["C", "2i", 0.0143, 0.1431, 0.155], ["C", "2i", 0.0376, 0.9768, 0.1675], ["C", "2i", 0.038, 0.7158, 0.5273], ["C", "2i", 0.0733, 0.9323, 0.6139], ["C", "2i", 0.1058, 0.0983, 0.8776], ["C", "2i", 0.1542, 0.774, 0.8941], ["C", "2i", 0.1638, 0.0677, 0.3486], ["C", "2i", 0.1971, 0.2847, 0.433], ["C", "2i", 0.1732, 0.8227, 0.5517], ["C", "2i", 0.2042, 0.8846, 0.2221], ["C", "2i", 0.2992, 0.1762, 0.3702], ["C", "2i", 0.3047, 0.8592, 0.9319], ["C", "2i", 0.3292, 0.7355, 0.2135], ["C", "2i", 0.3635, 0.4201, 0.6878], ["C", "2i", 0.4715, 0.7175, 0.2827], ["H", "2i", 0.0883, 0.2283, 0.8742], ["H", "2i", 0.1248, 0.2121, 0.1824], ["H", "2i", 0.1162, 0.6338, 0.4765], ["H", "2i", 0.1747, 0.0209, 0.63], ["H", "2i", 0.3027, 0.3676, 0.4518], ["H", "2i", 0.321, 0.6539, 0.1638], ["H", "2i", 0.3549, 0.8248, 0.5187], ["H", "2i", 0.4829, 0.1729, 0.3395], ["H", "2i", 0.4362, 0.1377, 0.9915], ["H", "2i", 0.5185, 0.6726, 0.9822], ["O", "2i", -0.0028, 0.463, 0.1083], ["O", "2i", 0.3423, 0.5269, 0.9335], ["N", "2i", 0.1659, 0.6027, 0.9072], ["N", "2i", 0.2763, 0.9431, 0.2943], ["N", "2i", 0.2663, 0.0215, 0.925], ["N", "2i", 0.4407, 0.8422, 0.3315], ["N", "2i", 0.4789, 0.7925, 0.9759], ["F", "2i", 0.1376, 0.3904, 0.7104], ["F", "2i", 0.3853, 0.5513, 0.7269], ["F", "2i", 0.4051, 0.4586, 0.5933]], "relaxed_in": "r²SCAN+rVV10", "starting_structure": "a measured one from the Crystallography Open Database"}, "ground_state": {"method": "r²SCAN+rVV10", "program": "our DFT code", "energy_above_hull_meV_per_atom": 368, "magnetic_order": "none"}, "notes_on_the_results": {"notes": ["What a shell has below the lowest energy that is counted, as in the 2s bands of N, O and F, is left out, so its count can be short. That limit may run through a band here, so the marks and centres of C 2p and H 1s may depend on it.", "The remaining notes are on the crystal's structure and ground state.", "Its volume ends 6% smaller than in the measured structure from which it began. The calculation leaves out thermal and zero-point expansion.", "In our tests on crystals of molecules, so narrow a gap in r²SCAN+rVV10 was typically 25 to 40% narrower than HSE06's, which may itself be too narrow."]}, "run_times": {"this_property": ["Our DFT code, r²SCAN+rVV10 single point with density of states (70 atoms, 45 k-points, 280-point k-mesh for the density of states): 5.7 min on 16 vCPUs (Intel Xeon)."]}}